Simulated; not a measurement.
{"formula": "Co3Sb4O6F6", "space_group": "R3", "property": "orbital make-up of the electronic states", "method": {"name": "r²SCAN+U (U = 2.3 eV on Co), with Löwdin's projections of the states", "program": "our DFT code", "known_error": "In our tests on eleven compounds of Cr to Ni, VASP's U, which acts on other orbitals than our DFT code's, gave the d states 1 to 9 points more of the valence edge, in one made the lowest empty state another band's, and moved the d states' centre up by up to 0.4 eV and the anion's p down by up to 0.6 in the five where those were compared, while another choice of orbitals often changes a share by 10 to 60% of itself."}, "notes": ["Our DFT code projects the states on free atoms' orbitals, made orthogonal by Löwdin's method, and our own script averages over energy, so counts and shares are approximate.", "A shell's centre is the mean energy of the middle 80% of its filled states, over all its element's atoms, and its marks are the means around their 10% and 90% points. Its count includes its share of the bonds, so a formally empty shell has one too.", "What a shell has below the lowest energy that is counted, as in the 2s bands of N, O and F, is left out, so its count can be short.", "Energies are from the valence-band top, and states are counted down to −12 eV, or −17 for Sb 5s. A shell may have gaps between its marks, so its centre is a mean and needn't be a level. Weight in a distant band can pull a mark far out, and the centre too.", "The U lowers the filled states of the shell that it acts on and raises the empty ones, so these figures depend on its size.", "The shares of the highest filled and the lowest empty state are means over any states that are degenerate with them. Those within 0.3 eV can differ, since a flatter band nearby can outweigh that state.", "The rest of the states lies in shells that aren't named, such as most elements' outer s, or in no orbital, as between the atoms. Most metals' empty p shells aren't projected on, so their neighbours' counts and shares take in part of that weight.", "These states are calculated without spin–orbit coupling, which would split Sb 5p.", "The remaining notes are on the crystal's structure and ground state.", "In our tests on oxides, the gap in r²SCAN with a U missed measured ones by 0.5 eV on average, and was about as often too wide as too narrow.", "r²SCAN+U can choose the wrong magnetic order, or give one to a crystal that really has none.", "With a U, an order of the d orbitals can distort a crystal far more than it really does."], "caution": "The crystal's structure or ground state is in some doubt; see the notes after the results.", "values": {"filled_shells": {"Co 3d": {"electrons_per_atom": 7.1, "centre_eV": -2.16, "lower_mark_eV": -5.2, "upper_mark_eV": -0.1}, "Sb 5s": {"electrons_per_atom": 1.5, "centre_eV": -6.07, "lower_mark_eV": -9.3, "upper_mark_eV": -1.0}, "Sb 5p": {"electrons_per_atom": 1.5, "centre_eV": -3.67, "lower_mark_eV": -6.1, "upper_mark_eV": -1.0}, "O 2p": {"electrons_per_atom": 5.1, "centre_eV": -3.57, "lower_mark_eV": -7.4, "upper_mark_eV": -1.3}, "F 2p": {"electrons_per_atom": 5.7, "centre_eV": -3.6, "lower_mark_eV": -5.4, "upper_mark_eV": -1.7}}, "shares_within_0.3_eV_of_the_valence_band_top_percent": {"Co 3d": 80, "F 2p": 10, "O 2p": 7, "Sb 5p": 2, "Sb 5s": 1, "the rest": 1}, "shares_within_0.3_eV_of_the_conduction_band_bottom_percent": {"Sb 5p": 75, "Co 3d": 3, "F 2p": 2, "O 2p": 1, "the rest": 19}, "shares_of_the_highest_filled_state_percent": {"Co 3d": 79, "O 2p": 11, "F 2p": 9}, "shares_of_the_lowest_empty_state_percent": {"Sb 5p": 76, "Co 3d": 3, "F 2p": 1, "O 2p": 1, "the rest": 19}}, "structure": {"cell": {"a": 11.526, "c": 7.124}, "sites": [["Co", "9b", 0.0004, 0.5031, 0], ["Sb", "3a", 0, 0, 0.3226], ["Sb", "9b", 0.0954, 0.2143, 0.8966], ["O", "9b", 0.0667, 0.1656, 0.1687], ["O", "9b", 0.1666, 0.0928, 0.8365], ["F", "9b", 0.0161, 0.2551, 0.5331], ["F", "9b", 0.0935, 0.6853, 0.1307]], "relaxed_in": "r²SCAN+U (U = 2.3 eV on Co)", "starting_structure": "a measured one from the Crystallography Open Database"}, "ground_state": {"method": "r²SCAN+U", "program": "our DFT code", "energy_above_hull_meV_per_atom": 0, "magnetic_order": "antiferromagnetic"}, "notes_on_the_results": {"notes": ["The remaining notes are on the crystal's structure and ground state.", "The crystal's relaxation began in space group I-43m with 19 atoms in the primitive cell, and didn't keep that symmetry.", "The electrons with a U may settle in several states, and this is the lowest that a search found in this cell."]}, "run_times": {"this_property": ["Our DFT code, r²SCAN+U single point with density of states (38 atoms, 3×3×3 k-mesh, 7×7×7 k-mesh for the density of states, spin-polarised): 4.7 min on 16 vCPUs (AMD EPYC)."]}}